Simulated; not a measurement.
{"formula": "Nb4GeB", "space_group": "P4/mcc", "property": "optical response and colour of a metal", "method": {"name": "r²SCAN", "program": "dft", "known_error": "In our tests on 21 metals, its reflectance near 633 nm missed the measured one by 4 percentage points in the median, but by 19 to 28 in copper, TiN and AuAl₂, and in an earlier test by 38 in VN."}, "notes": ["The spectrum is that of independent particles, without local fields or spin–orbit coupling. The free electrons' damping isn't calculated, but taken as 0.1 eV. The transitions between bands are smeared by 0.1 eV, and their lifetimes, which would smooth peaks and dips, are left out.", "A reflectance is a flat surface's at normal incidence, and the colour is that of its mirror reflection in daylight. They and ε are means over polarisations. The film is free-standing and has that mean ε, and the sunlight is AM1.5G. The sphere is far smaller than the wavelength, and a value for a range is a mean over photon energy.", "The lowest plasmon is taken as the first energy at which ε₁ rises through zero with an ε₂ under 2, or under 5 if that zero is sharp. The strongest peak of energy loss can lie far higher. Over 8 eV ε₁ often grazes zero, so the plasmon can be many eV wide, and another zero could have counted. Its energy hasn't been tested against measurement."], "values": {"unscreened_plasma_energy_of_free_electrons_eV": 3.51, "least_unscreened_plasma_energy_over_polarisations_eV": 3.15, "polarisation_of_plasmon_and_onset": "along c", "lowest_plasmon_eV": 20.6, "interband_onset_eV": null, "reflectance_percent": {"450 nm": 53, "550 nm": 56, "633 nm": 59, "650 nm": 59}, "permittivity_at_633_nm": {"ε1": 2.9, "ε2": 30}, "interband_ε2": {"0.5 eV": 53, "0.75 eV": 48, "1 eV": 41, "1.25 eV": 37, "1.5 eV": 34, "2 eV": 29, "3 eV": 19, "5 eV": 13}, "colour_CIELAB": {"L*": 80, "a*": 1, "b*": 3, "C*": 3}, "sunlight_absorbed_by_an_opaque_piece_percent": 41, "daylight_through_a_10_nm_film_percent": 17, "width_of_hyperbolic_range_eV": 0.0, "absorption_of_a_small_sphere_in_water_um2_per_um3": {"400 to 700 nm": 11, "700 to 1350 nm": 3.7}, "mean_interband_ε2_from_800_to_2500_nm": 42}, "structure": {"cell": {"a": 6.016, "c": 5.091}, "sites": [["Nb", "8m", 0.1842, 0.3563, 0], ["Ge", "2a", 0, 0, 0.25], ["B", "2c", 0.5, 0.5, 0.25]], "relaxed_in": "r²SCAN", "starting_structure": "a calculated one from the Alexandria database"}, "ground_state": {"method": "r²SCAN", "program": "dft", "energy_above_hull_meV_per_atom": 59, "magnetic_order": "none"}, "notes_on_the_results": {"notes": ["The free electrons' plasma energy is 3.51 eV (3.1 across c and 4.1 along c). The plasmon is given for light polarised along c, where the crystal conducts best. That polarisation's ε₁ first rises through zero at 0.67 eV, but with an ε₂ of 42 that is too damped to count as a plasmon. The lowest zero that is sharp, or has little loss, is the plasmon at 20.60 eV.", "For light polarised along c, the ε₂ of the transitions between bands is already over 1 at 0.3 eV, the lowest energy that is looked at, so no onset is given. A clear window, in which it stays under 1 just above the plasmon, is looked for only where the plasmon lies under 5 eV.", "At 633 nm, by axis, ε is 5.6 + 31i across c and −2.6 + 27i along c. Depending on the polarisation, it reflects 58% across c and 60% along c, a contrast of 2 points.", "The absorption of a small sphere of it in water has no strong, clear peak between 0.5 and 5 eV, but rises to 40 μm² per μm³ by 5 eV. The sphere's plasmon needs ε₁ near −3.5 and a small ε₂.", "From 3.37 eV to 3.97 eV, ε₁ is negative for one polarisation and positive for another, and that is the widest of several such stretches. But to count as hyperbolic it has to be larger in size than ε₂ in both, and no such range is 0.05 eV wide. Within that stretch it comes nearest at 3.79 eV, where ε is −1.3 + 14i across c and 1.3 + 15i along c."]}, "run_times": {"this_property": ["r²SCAN single point with independent-particle optics (12 atoms, 300 k-points, 150-point k-mesh for the optics, 166 bands, k·p interpolation between the k-points): 85 s on 4 vCPUs (AMD EPYC)."]}}